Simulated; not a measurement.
{"formula": "LaY3O6", "space_group": "C2", "property": "Seebeck coefficient against doping and temperature", "of": {"carriers": "holes"}, "method": {"name": "Boltzmann equation at a constant relaxation time, on HSE06's bands with spin–orbit coupling, as our own script fitted them to its levels and r²SCAN's", "program": "The DFT code and BoltzTraP2 26.3.1", "known_error": "In our only tests with gaps over 1 eV in r²SCAN, on three oxides and TiCoSb, whose gaps reach 2.2 eV, it fell short of all 14 measured coefficients, typically by a third."}, "notes": ["BoltzTraP2 interpolated the bands from 146 k-points that symmetry leaves distinct, and misses further points near the edges by about 2 meV.", "Each mass is that of one parabolic band with as many holes and the same conductivity or Seebeck coefficient.", "The values without an axis are for grains of all orientations side by side. In so low a symmetry the axes are the conductivity's principal ones, which are found anew at each doping and temperature.", "While one sign of carrier conducts, the coefficient depends on how the relaxation time changes with energy, and not on its length. The second set of values has scattering in proportion to the density of states, which in doped crystals missed measurements by more, nearly always falling short, and sometimes had the wrong sign.", "Doping only moves the Fermi level in the static crystal's bands, which is crude at 10²¹ per cm³. Phonon drag and polarons are left out, and whether the crystal can be so doped or so heated isn't calculated.", "The remaining notes are on the crystal's structure and ground state.", "The gap in r²SCAN is typically 20 to 30% too narrow, by our tests."], "caution": "Some of these results are doubtful; see the notes after them.", "structure": {"cell": {"a": 15.293, "b": 10.789, "c": 10.785, "beta": 134.85}, "sites": [["La", "2a", 0, 0, 0], ["La", "2a", 0, 0.4939, 0], ["La", "4c", 0.03, 0.7764, 0.2831], ["Y", "2b", 0, 0.0609, 0.5], ["Y", "2b", 0, 0.5543, 0.5], ["Y", "4c", 0.0344, 0.2758, 0.7812], ["Y", "4c", 0.2415, 0.2789, 0.7386], ["Y", "4c", 0.2485, 0.5261, 0.9667], ["Y", "4c", 0.2487, 0.0262, 0.5339], ["Y", "4c", 0.2497, 0.2742, 0.249], ["O", "4c", 0.1056, 0.4049, 0.7045], ["O", "4c", 0.114, 0.1517, 0.0087], ["O", "4c", 0.1152, 0.1755, 0.4747], ["O", "4c", 0.1156, 0.9096, 0.5266], ["O", "4c", 0.1232, 0.3699, 0.2684], ["O", "4c", 0.1227, 0.6482, 0.2189], ["O", "4c", 0.123, 0.6698, 0.7568], ["O", "4c", 0.1317, 0.8761, 0.993], ["O", "4c", 0.1519, 0.1361, 0.7811], ["O", "4c", 0.1534, 0.6302, 0.5256], ["O", "4c", 0.1565, 0.4112, 0.0219], ["O", "4c", 0.1591, 0.9171, 0.2917]], "relaxed_in": "r²SCAN", "starting_structure": "a guess, made by putting other elements into another crystal's structure, and relaxing or resizing it with learned potentials"}, "values": {"net_doping_per_cm3": [1e+18, 1e+19, 1e+20, 1e+21], "seebeck_coefficient_microvolt_per_K": {"300 K": [695, 496, 299, 109], "600 K": [765, 566, 368, 174], "900 K": [808, 610, 412, 216]}, "seebeck_coefficient_with_scattering_by_density_of_states_microvolt_per_K": {"300 K": [645, 447, 253, 75], "600 K": [725, 526, 329, 135], "900 K": [770, 572, 374, 178]}, "seebeck_coefficient_by_axis_microvolt_per_K": {"best conducting": {"300 K": [698, 500, 303, 108], "600 K": [758, 559, 361, 164], "900 K": [795, 597, 399, 202]}, "second": {"300 K": [677, 478, 281, 119], "600 K": [781, 583, 385, 193], "900 K": [825, 626, 428, 232]}, "third": {"300 K": [706, 508, 310, 98], "600 K": [761, 563, 365, 176], "900 K": [814, 616, 418, 225]}}, "conductivity_over_relaxation_time_1e18_per_ohm_m_s": {"300 K": [0.0051, 0.051, 0.5, 4.0], "600 K": [0.0032, 0.032, 0.31, 2.7], "900 K": [0.0022, 0.022, 0.22, 2.0]}, "conductivity_over_relaxation_time_by_axis_1e18_per_ohm_m_s": {"best conducting": {"300 K": [0.0076, 0.076, 0.75, 6.2], "600 K": [0.0047, 0.047, 0.47, 4.0], "900 K": [0.0032, 0.032, 0.31, 2.8]}, "second": {"300 K": [0.004, 0.04, 0.38, 3.0], "600 K": [0.0026, 0.026, 0.25, 2.3], "900 K": [0.0019, 0.019, 0.19, 1.8]}, "third": {"300 K": [0.0037, 0.037, 0.36, 2.7], "600 K": [0.0023, 0.023, 0.22, 1.9], "900 K": [0.0016, 0.016, 0.16, 1.4]}}, "fermi_level_below_the_valence_band_top_eV": {"300 K": [-0.15, -0.09, -0.03, 0.05], "600 K": [-0.36, -0.24, -0.12, 0.01], "900 K": [-0.6, -0.42, -0.24, -0.05]}, "conductivity_mass_in_electron_masses": {"300 K": [5.5, 5.5, 5.7, 7.1], "600 K": [8.8, 8.8, 9.0, 10], "900 K": [13, 13, 13, 14]}, "seebeck_mass_in_electron_masses": {"300 K": [4.8, 4.7, 4.7, 4.0], "600 K": [4.1, 4.1, 4.1, 3.8], "900 K": [3.8, 3.8, 3.8, 3.7]}, "highest_power_factor_over_relaxation_time_1e10_W_per_m_K2_s": {"300 K": 6.2, "600 K": 8.4, "900 K": 9.4}, "doping_at_that_power_factor_per_cm3": {"300 K": 4e+20, "600 K": 9e+20, "900 K": 1e+21}, "seebeck_coefficient_at_that_power_factor_microvolt_per_K": {"300 K": 183, "600 K": 187, "900 K": 216}, "gap_of_these_bands_eV": 5.17}, "ground_state": {"method": "r²SCAN", "program": "dft", "energy_above_hull_meV_per_atom": 22, "magnetic_order": "none"}, "notes_on_the_results": {"notes": ["The holes are so heavy that they may hop rather than move in bands, which the calculation assumes.", "The bands are r²SCAN's, corrected by a fit to HSE06's own levels at 36 k-points. Near the edges the fit misses a point that is left out of it by about 3 meV, on average.", "The bands have a gap of 5.17 eV, against a gap of 4.14 eV in r²SCAN with spin–orbit coupling. HSE06 places f bands only roughly, so these results would be unreliable if the narrow f bands of La lay near a band edge, which this calculation doesn't tell.", "Within 0.3 eV of their top, the valence bands have maxima at the zone-boundary point k = (1, 0, −0.5) (one valley), at a point near k = (0.02, 0.77, 0.1) (one valley, in one spin–orbit branch, 0.09 eV lower), at the zone-boundary point k = (1, 0, 0) (one valley, 0.12 eV lower), at the zone-boundary point k = (1, 0, 0) (one valley, in one spin–orbit branch, 0.17 eV lower) and further off at other points. Here k is in the reciprocal axes of the conventional cell. Valleys with a barrier of under 15 meV between them count as one. Where the coupling parts the spins, a valley that is named for a point may lie beside it.", "The highest power factor is sought among the dopings of 10¹⁷ to 10²¹ per cm³ that give the coefficient the carriers' own sign, and leave the Fermi level within 0.5 eV of the gap. At 900 K it is still rising at one of those limits."]}, "run_times": {"this_property": ["r²SCAN+SOC single point with band energies, 8 runs (40 atoms, 24 k-points): from 57 s (bands at 4 k-points) to 2.6 min (bands at 38 k-points) on 16 vCPUs (AMD EPYC), summing to 15 min.", "Gaussian-process model of a hybrid's correction to the bands, 3 runs: 1 to 2 s each on 4 vCPUs (AMD EPYC), summing to 4 s.", "HSE06+SOC single point with band energies, 5 runs (40 atoms, 2×2×2 k-mesh, bands at 6 k-points, light settings): 4.3 to 7.4 min each on 32 vCPUs, summing to 26 min.", "BoltzTraP2, band interpolation and Boltzmann transport (40 atoms, 72 bands, 146 irreducible k-points): 7 s on 4 vCPUs (AMD EPYC).", "BoltzTraP2, band interpolation and search for valleys (40 atoms, 72 bands, 146 irreducible k-points): 2 s on 4 vCPUs (AMD EPYC).", "Together these used 18 vCPU-hours."]}}